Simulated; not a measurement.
{"film": "amorphous TeO₂", "guest": "Ta", "method": "Plane-wave PAW DFT in our DFT code, at Γ, in fixed periodic cells with one added atom of the guest. Many starts were proposed by a learned potential, and r²SCAN found every structure here, with a cutoff of 330 eV, coarse grids and a held total spin. Energies are single points at those structures, with a free spin and the program's search for lower electronic states, in r²SCAN, r²SCAN+rVV10 and PBEsol at 570 eV, and in HSE06 and DD-PBE0 at 510 eV. (The cutoffs are smooth, and the program's warnings quote their upper ends, 10% higher.) Another method may prefer another site, spin or path than r²SCAN's. DD-PBE0 is PBE0 with 1/ε∞ of exact exchange, here 0.22. A full shell with a wide gap was tested for a magnetic state only in r²SCAN. There is no spin–orbit coupling, and no thermal or zero-point term. A cell's highest filled and lowest empty Kohn–Sham levels are given where they lie at the guest, shifted for its images, which can put them outside the gap.", "cells": "The film is modelled by 6 periodic cells, with no surface, which were chosen from 8 for a low energy and a wide gap. First the learned potential PET-MAD-S 1.6 quenched them from the melt at a median rate of about 50 K/ps, with springs to keep hot anions from pairing. r²SCAN, in an earlier build of our DFT code, then aged each by keeping whichever of over 100 local disturbances lowered it, and r²SCAN+rVV10 relaxed it to zero stress. This record uses 2 of them.", "check_against_measurements": "We found no measured energy of solution or charge level to check these against. Ten ions' bonds in silica, two silicate glasses and As₂Se₃ were a mean of 3.7% from those in X-ray absorption, and mostly too long, which missed our mark of 3%. The measured ions have compensating charges nearby, which these lack, and six are in a glass of another composition.", "known_errors": "Cells scatter by a median 0.14 eV, and in 10 trials another seed's first search moved the stablest energy by a mean of 0.15 eV (each about 6% of a typical one), and at worst by 0.65 eV. In cells four times as large, 9 energies at charge +1 moved by a mean of 0.02 eV (about 1%), 16 at +2 by 0.10 eV (2%), and 10 at higher charges by 0.25 eV (5%), and at worst by 0.53 eV. About a tenth of charged sites have a potential that is centred away from the guest, and can be further off. VASP's r²SCAN, at the same structures, differed from 21 energies of solution by a mean of 0.04 eV (1.5%). A search twice as hard found a site over 0.1 eV lower for 16 of 81 charges, and ended that much higher for 3. Real films have rarer and deeper sites, and other defects, than a few small cells do, and their density may differ.", "film_alone": {"atoms_in_a_cell": {"O": 68, "Te": 34}, "density_g_per_cm3": 5.61, "r²SCAN_permittivity_at_Γ_as_a_median_of_three_cells": {"static": 24.56, "optical": 4.49}, "gap_at_Γ_eV": {"r²SCAN": 3.12, "r²SCAN+rVV10": 3.09, "PBEsol": 2.74, "HSE06": 3.91, "DD-PBE0": 4.42}}, "definitions": "An energy of solution is that of moving one atom from its own crystal (bcc Ta, relaxed in each semilocal method on a dense mesh), or from the vacuum, to the lowest site found in a cell. Any electrons go to or from the middle of that method's gap. A real contact sets another Fermi level, and each eV higher adds the charge × 1 eV, so a negative energy needn't mean that the metal dissolves. A charge is the whole cell's, and needn't be the guest's oxidation state. Its images are corrected by Kumagai and Oba's scheme. Charges from 0 to +5 were tried. A learned potential relaxed over 100 starts in a cell, in its voids and its bonds, and at each charge r²SCAN relaxed the lowest few and some others. In cell 1 r²SCAN also started from low sites found there for Ru, Al and Co. In cell 2 r²SCAN also started from low sites found there for Mo, Rh and Co. The guest replaces no atom, so a slow reaction with the film could end lower. A charge has values only if r²SCAN leaves no loose electron, hole or spin in the film in at least half of the cells, though the film's own bonds may take up or give a pair of electrons. A level under 0 or over the gap lies in a band. Two of the film's atoms count as bonded up to 0.33 Å over their covalent radii's sum, unless both are Si, Ge, B or P and they share two or more N, O or C neighbours. A bond is listed as broken or made only if their distance also changes by over 0.5 Å, and a metal's contacts with metals, Si or Ge aren't listed.", "stablest_charge_at_mid-gap": {"r²SCAN": "+3", "r²SCAN+rVV10": "+3", "PBEsol": "+3", "HSE06": "+5", "DD-PBE0": "+5"}, "its_mean_energy_of_solution_eV": {"from_its_crystal": {"r²SCAN": -4.95, "r²SCAN+rVV10": -5.1, "PBEsol": -5.08}, "from_the_free_atom": {"r²SCAN": -12.86, "r²SCAN+rVV10": -13.4, "PBEsol": -14.02, "HSE06": -12.9, "DD-PBE0": -12.86}}, "references'_moments_μB": {"the_free_atom": 3.0}, "mean_charge_levels_over_the_valence_edge_eV": {"r²SCAN": {"+5/+3": 1.54, "+3/+1": 1.72}, "r²SCAN+rVV10": {"+5/+3": 1.54, "+3/+1": 1.7}, "PBEsol": {"+5/+3": 1.28, "+3/+1": 1.66}, "HSE06": {"+5/+3": 2.02, "+3/+1": 2.27}, "DD-PBE0": {"+5/+3": 2.26, "+3/+1": 2.5}}, "methods_agree_on": {"the_stablest_charge": false, "the_sign_from_its_crystal": true, "the_sign_from_the_free_atom": true}, "by_charge": {"+1": {"mean_from_its_crystal_eV": {"r²SCAN": -4.63, "r²SCAN+rVV10": -4.79, "PBEsol": -4.5}, "mean_from_the_free_atom_eV": {"r²SCAN": -12.55, "r²SCAN+rVV10": -13.09, "PBEsol": -13.44, "HSE06": -12.14, "DD-PBE0": -12.16}, "r²SCAN_lowest_sites": {"cell 1": {"from_its_crystal_eV": -4.25, "charge_correction_in_that_eV": 0.03, "film's_bonds_changed": {"broken": {"Te–O": 15}, "made": {"Te–O": 9, "Te–Te": 1}}, "neighbours_Å": "O 1.94, O 1.95, O 1.95, O 2.09, O 2.13, O 2.15, O 2.17", "guest's_Bader_charge_e": 3.07, "cell's_moment_μB": 0, "atoms_within_3.6_Å_of_the_guest_xyz": "O 0.30 -1.83 0.55; O -0.67 1.72 -0.62; O 0.75 -0.47 -1.74; O 1.98 0.62 0.19; O -1.69 -0.09 1.30; O -1.68 -0.78 -1.09; O 0.37 0.77 1.99; Te -1.17 1.07 3.12; Te 1.84 -0.76 2.96; Te 1.00 -3.43 -0.38"}, "cell 2": {"from_its_crystal_eV": -5.01, "charge_correction_in_that_eV": 0.06, "film's_bonds_changed": {"broken": {"Te–O": 8}, "made": {"Te–O": 4, "Te–Te": 1}}, "neighbours_Å": "O 1.93, O 1.96, O 1.97, O 2.00, O 2.03, O 2.07", "guest's_Bader_charge_e": 3.02, "cell's_moment_μB": 0, "atoms_within_3.6_Å_of_the_guest_xyz": "O -0.30 0.22 -1.89; O -0.40 -1.90 0.28; O 0.27 1.91 0.42; O -1.94 0.38 0.28; O 1.35 -0.29 1.49; O 1.78 -0.50 -0.92; Te 1.50 -0.52 -2.79; Te -0.04 -2.90 1.89; Te 3.20 -0.67 1.16; O -1.66 -1.72 2.59; O 0.43 -2.11 -2.85"}}}, "+3": {"mean_from_its_crystal_eV": {"r²SCAN": -4.95, "r²SCAN+rVV10": -5.1, "PBEsol": -5.08}, "mean_from_the_free_atom_eV": {"r²SCAN": -12.86, "r²SCAN+rVV10": -13.4, "PBEsol": -14.02, "HSE06": -12.77, "DD-PBE0": -12.75}, "r²SCAN_lowest_sites": {"cell 1": {"from_its_crystal_eV": -4.85, "charge_correction_in_that_eV": 0.39, "film's_bonds_changed": {"broken": {"Te–O": 9}, "made": {"Te–O": 10, "Te–Te": 1}}, "neighbours_Å": "O 1.86, O 2.01, O 2.02, O 2.04, O 2.10, O 2.13, O 2.25", "guest's_Bader_charge_e": 3.04, "cell's_moment_μB": 0, "atoms_within_3.6_Å_of_the_guest_xyz": "O 0.44 -1.80 0.22; O -0.85 1.61 -0.85; O 1.96 0.50 0.08; O -1.51 -0.39 1.33; O 0.12 1.26 1.68; O 0.49 -0.06 -2.07; O -1.68 -0.87 -1.21; Te -1.15 0.37 -2.95; Te -1.11 0.76 3.10"}, "cell 2": {"from_its_crystal_eV": -5.04, "charge_correction_in_that_eV": 0.62, "film's_bonds_changed": {"broken": {"Te–O": 9}, "made": {"Te–O": 7}}, "neighbours_Å": "O 1.87, O 1.88, O 1.96, O 2.03, O 2.13, O 2.20", "guest's_Bader_charge_e": 3.0, "cell's_moment_μB": 0, "atoms_within_3.6_Å_of_the_guest_xyz": "O -1.56 0.54 0.89; O 1.31 0.83 1.06; O 0.43 -1.78 0.70; O -0.24 1.56 -1.26; O 1.10 -0.48 -1.76; O -1.55 -1.11 -1.09; Te -3.03 -0.68 -0.02; O -2.48 -1.93 1.31; Te 1.09 1.01 -3.08; Te -1.73 2.88 -1.14; Te 0.19 -2.30 -2.73"}}}, "+5": {"mean_from_its_crystal_eV": {"r²SCAN": -4.9, "r²SCAN+rVV10": -5.09, "PBEsol": -4.89}, "mean_from_the_free_atom_eV": {"r²SCAN": -12.82, "r²SCAN+rVV10": -13.39, "PBEsol": -13.83, "HSE06": -12.9, "DD-PBE0": -12.86}, "r²SCAN_lowest_sites": {"cell 1": {"from_its_crystal_eV": -4.83, "charge_correction_in_that_eV": 1.25, "film's_bonds_changed": {"broken": {"Te–O": 27}, "made": {"Te–O": 23}}, "neighbours_Å": "O 1.90, O 2.02, O 2.03, O 2.04, O 2.07, O 2.08, O 2.31", "guest's_Bader_charge_e": 3.03, "cell's_moment_μB": 0, "atoms_within_3.6_Å_of_the_guest_xyz": "O 0.84 -0.04 1.70; O 1.35 1.41 -0.52; O 1.57 -1.10 -0.65; O -1.04 1.73 0.30; O -0.97 -0.18 -1.82; O -1.72 -0.49 1.05; O -0.52 -2.24 -0.23; Te -1.80 -1.88 -1.69; Te -2.56 1.18 1.42; Te 3.17 0.85 -0.27; Te 1.51 -3.07 -0.20; Te 0.13 -0.29 3.49"}, "cell 2": {"from_its_crystal_eV": -4.97, "charge_correction_in_that_eV": 0.97, "film's_bonds_changed": {"broken": {"Te–O": 14}, "made": {"Te–O": 11, "Te–Te": 1}}, "neighbours_Å": "O 1.89, O 1.90, O 1.97, O 1.98, O 2.03, O 2.16", "guest's_Bader_charge_e": 3.06, "cell's_moment_μB": 0, "atoms_within_3.6_Å_of_the_guest_xyz": "O 0.86 -0.73 1.52; O -1.39 0.81 1.02; O 0.86 1.76 0.21; O -1.20 -1.55 -0.23; O 1.51 -0.51 -1.25; O -0.79 0.63 -1.91; Te 0.11 -2.46 -2.27; Te -1.31 2.76 1.44; O -1.85 2.86 -0.35; Te -2.42 -2.10 1.26; O 1.10 -3.17 -0.84"}}}}, "charges_with_no_value": {"0": "In r²SCAN a hole lies in the film, or in a new bond between its anions, in most or all of the cells.", "+2": "In r²SCAN an electron lies in the film, away from the guest, in most or all of the cells.", "+4": "In r²SCAN much of the spin lies in the film, away from the guest, in most or all of the cells."}, "run_times": ["the guest's starting places, by geometry alone, 2 runs: 7 to 12 s each on 4 vCPUs (AMD EPYC 9755).", "relaxations with a learned potential, and not DFT, 24 runs (103 atoms): 4 to 28 s each on one shared H100.", "relaxations at each charge, in r²SCAN at the searches' cutoff, in our DFT code, 2 runs (103 atoms): 168 to 197 s each on one H100.", "relaxations at each charge, in r²SCAN at the searches' cutoff, in our DFT code, 10 runs (103 atoms): 393 to 3,583 s each on 4 vCPUs (AMD EPYC 9755).", "relaxations of the film with the guest taken out, in r²SCAN at the searches' cutoff, in our DFT code, 3 runs (102 atoms): 749 to 1,608 s each on 4 vCPUs (AMD EPYC 9755).", "single points in r²SCAN, with the search for lower states, in our DFT code, 3 runs (102 atoms): 179 to 318 s each on 8 vCPUs (AMD EPYC 9755).", "single points in r²SCAN, then r²SCAN+rVV10, then PBEsol, with the search for lower states, in our DFT code, 10 runs (102 to 103 atoms): 82 to 473 s each on 8 vCPUs (AMD EPYC, AMD EPYC 9755).", "single points in HSE06, then DD-PBE0, with the search for lower states, in our DFT code, 2 runs (102 atoms): 13 to 18 s each on one H200.", "single points in HSE06, then DD-PBE0, with the search for lower states, in our DFT code, 8 runs (103 atoms): 17 to 49 s each on one H100.", "the free atom in r²SCAN, in our DFT code (1 atoms): 185 s on 8 vCPUs (Intel Xeon).", "the free atom in r²SCAN+rVV10, in our DFT code (1 atoms): 312 s on 8 vCPUs (Intel Xeon).", "the free atom in PBEsol, in our DFT code (1 atoms): 91 s on 8 vCPUs (AMD EPYC).", "the free atom in HSE06, in our DFT code (1 atoms): 146 s on 8 vCPUs (AMD EPYC).", "the free atom in DD-PBE0, in our DFT code (1 atoms): 135 s on 8 vCPUs (AMD EPYC 9755).", "the guest's own crystal, relaxed in r²SCAN, in our DFT code (1 atoms): 25 s on 8 vCPUs (Intel Xeon).", "the guest's own crystal, relaxed in r²SCAN+rVV10, in our DFT code (1 atoms): 25 s on 8 vCPUs (Intel Xeon).", "the guest's own crystal, relaxed in PBEsol, in our DFT code (1 atoms): 19 s on 8 vCPUs (AMD EPYC)."]}